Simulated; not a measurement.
{"formula": "AsS2", "space_group": "P-1", "property": "quasiparticle band gap", "method": {"name": "G₀W₀ from r²SCAN, without phonons or spin–orbit coupling, but for the values that name the coupling", "program": "dft", "known_error": "In our tests on 44 semiconductors without heavy atoms, none an oxide, G₀W₀ from r²SCAN missed the measured band gap by 0.15 eV on average, and was more often too wide."}, "notes": ["For the gap with spin–orbit coupling, each band edge is moved as the coupling moves it in r²SCAN.", "The DFT code gives the quasiparticle levels, and our own scripts extrapolate them in plane waves and k-points and interpolate them onto a denser mesh of k-points.", "Coordinates of k are in the reciprocal axes of the conventional cell."], "caution": "The crystal's structure or ground state is in some doubt; see the notes after the results.", "values": {"band_gap_eV": 2.42, "gap_type": "indirect", "valence_top_at": "near k = (−0.18, 0.36, 0.38)", "conduction_bottom_at": "near k = (0.15, −0.2, 0.36)", "least_direct_gap_eV": 2.54, "least_direct_gap_at": "near k = (0.14, −0.21, 0.41)", "numerical_error_eV": 0.06, "quasiparticle_weight_at_valence_top": 0.74, "quasiparticle_weight_at_conduction_bottom": 0.77, "gap_between_the_same_states_in_r²SCAN_eV": 1.72, "gap_between_the_same_states_with_bare_exchange_eV": 7.7, "band_gap_with_spin_orbit_eV": 2.41, "least_direct_gap_with_spin_orbit_eV": 2.53}, "structure": {"cell": {"a": 3.878, "b": 5.65, "c": 7.351, "alpha": 68.69, "beta": 75.16, "gamma": 83.05}, "sites": [["As", "2i", 0.2328, 0.427, 0.2235], ["S", "2i", 0.2674, 0.7641, 0.9393], ["S", "2i", 0.4727, 0.3548, 0.6394]], "relaxed_in": "r²SCAN+rVV10", "starting_structure": "a calculated one from the Alexandria database"}, "ground_state": {"method": "r²SCAN+rVV10", "program": "dft", "energy_above_hull_meV_per_atom": 78, "band_gap_eV": 1.69, "magnetic_order": "none"}, "notes_on_the_results": {"notes": ["G₀W₀ starts from r²SCAN without rVV10, whose gap on this structure is 1.72 eV.", "On 96 k-points, with the screening and the empty bands cut off at 100 eV, G₀W₀'s gap is an unconverged 2.34 eV. Extrapolating the mesh, from 32 and 96 points, changes that by −0.02 eV. Extrapolating the basis, by runs with harder PAW files and cutoffs of up to 260 eV on a coarser mesh, and by a remainder that is fitted to higher cutoffs in small cells, changes it by +0.10 eV. An edge lies between the mesh's points, where the correction is interpolated. The numerical error is about ±0.06 eV, mostly from the basis.", "Spin–orbit coupling changes r²SCAN's gap by under 0.02 eV.", "The remaining notes are on the crystal's structure and ground state.", "Another structure of this formula, one from OQMD in space group C2, whose strongest bonds, judged by their lengths, form layers, lies 62 meV per atom below the crystal.", "Another structure of this formula, one from the Materials Project in space group P2_1, lies 59 meV per atom below the crystal."]}, "run_times": {"this_property": ["G₀W₀@r²SCAN quasiparticle energies with their ground state, 5 runs (6 atoms): from 12 s (4 k-points, 356 bands, 100 eV screening cutoff) to 76 s (4 k-points, 1,407 bands, 260 eV screening cutoff) on 4 vCPUs (Intel Xeon), summing to 3.1 min.", "G₀W₀@r²SCAN quasiparticle energies with their ground state (6 atoms, 96 k-points, 356 bands, 100 eV screening cutoff): 43 s on 16 vCPUs (Intel Xeon).", "r²SCAN+rVV10 single point with band energies, 2 runs (6 atoms, 72 k-points): 13 s (bands at 5 k-points) and 17 s (bands at 51 k-points) on 4 vCPUs (Intel Xeon).", "r²SCAN single point, 2 runs (6 atoms): 9 s (72 k-points) and 17 s (300 k-points) on 4 vCPUs (AMD EPYC).", "r²SCAN single point with band energies (6 atoms, 72 k-points, bands at 261 k-points): 6 s on 16 vCPUs (AMD EPYC).", "r²SCAN single point with band energies, 3 runs (6 atoms, 72 k-points): from 7 s (bands at 15 k-points) to 14 s (bands at 134 k-points) on 4 vCPUs (AMD EPYC), summing to 30 s.", "r²SCAN+SOC single point with band energies (6 atoms, 72 k-points, with a search for the band edges over many further k-points): 14 s on 16 vCPUs (Intel Xeon).", "r²SCAN single point with band energies (6 atoms, 72 k-points, bands at 5 k-points): 5 s on 4 vCPUs (Intel Xeon).", "Together these used 35 vCPU-minutes."]}}